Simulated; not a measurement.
{"step": "CH3CH2CH2CH* → CH3CH2CH2C* + H*", "face": "Co(0001)", "about": "Part of a network of reactions for the thermal atomic layer deposition of Co on itself. The slab was cut from the crystal at rev-vdW-DF2's lattice (a = 2.478, c = 4.003 Å), and is 6.0 Å thick, with its lowest 50% of atoms held. It's a magnet in rev-vdW-DF2, with up to 1.7 μB on an atom, and the learned potentials that proposed its structures take no spin. In rev-vdW-DF2's tests of this slab with Cl, CO and an adatom, a finer k-mesh than the energies' moved an energy of adsorption by up to 0.02 eV (1.2%), a wider cell (where the site was the same) by 0.01 eV (0.7%), and more held layers by 0.02 eV (0.9%), where the percentages are of those energies' mean size. r²SCAN+rVV10 makes the clean slab a stronger magnet than rev-vdW-DF2 does (1.80 μB an atom against 1.67), and can stand apart on it: counted from CH₄ and H₂, it puts a C atom 0.67 eV higher, against at most 0.13 on the pure metals without spin.", "method": "Plane-wave PAW DFT in our DFT code. rev-vdW-DF2 made the structures and vibrations, from starts that learned potentials proposed, and r²SCAN+rVV10, optB88-vdW and RPBE are single points on those structures. optB88-vdW is close kin to rev-vdW-DF2, so their agreement shows little, and RPBE has no dispersion, so it binds large fragments too weakly. A star marks what is adsorbed. Each fragment is alone in its cell on a clean face, where a film that grows is crowded and rough. Energies are electronic, with no zero-point energy unless they say so. The slab is Co64, with its lowest 32 atoms held, in a cell of 0.85 nm² by 22.5 Å, with a dipole correction. Its k-mesh is 2×2 shifted for structures and 3×3 shifted for energies, which are extrapolated from a Gaussian smearing of 0.2 eV. Each energy had a search for lower electronic states. rev-vdW-DF2's also tested for a magnet, and the other methods have spin only where it found one. Wavenumbers are with the slab held still, so by the reduced mass the stretch of a bond to one of its atoms is too low, by up to about half where that atom is much the lighter. Reactants and products are each at their lowest found, and apart, from runs that aren't among those timed here. Atoms count as bonded within 1.22 times the sum of their covalent radii plus 0.1 Å, and hollows of different stacking aren't told apart.", "search": "The learned potential PET-MAD began 18 scans and 40 guesses with the bonds half made, and refined the lowest, which it also tried at 24 other places. Another learned potential climbed from 32 copies of the lowest tops. DFT tried 4 of the lowest paths, and a lower one may exist. Moves between sites and conformers are taken to be faster than the step. One calculator jumped between all these structures, which is the likely cause of any warning on its trajectory's energy.", "known_errors": ["Against 15 barriers of small molecules on Ru, Rh, Ir and NiAl, derived from measurements (three are those of functionals that match molecular beams, one of them RPBE), the mean absolute error was 0.41 eV (46% of the mean size) in rev-vdW-DF2, 0.50 (55%) in r²SCAN+rVV10, 0.35 (39%) in optB88-vdW and 0.16 (18%) in RPBE. On average rev-vdW-DF2 put the 7 from the gas 0.56 eV (77%) too low, the 5 splittings on the surface 0.29 eV (31%) too low and the 3 recombinations 0.28 eV (22%) too high. In rev-vdW-DF2, 29 differences between them of over 0.2 eV (0.87 on average) were 58% off, and 86% had the right sign. So rev-vdW-DF2 missed our pass mark (0.2 eV and 25%, with differences under 50% off and 85% right in sign). RPBE met it. Trends between faces are barely tested. No measured case had a halogen, a precursor or a large ligand, or was on Mo or a silicide.", "A random 162 steps were searched again on PET-MAD alone, about three times as hard and from another seed. In rev-vdW-DF2 its top was over 0.1 eV lower (about 14% of a typical barrier) in 24, and that much higher in 11. Only 10 of the lower ones were converged saddles that lead to the products, and those were at most 0.5 eV lower.", "As a test of the program alone, VASP made r²SCAN+rVV10 single points on the same structures for 1099 steps of smaller fragments without spin. Its barriers differed from our DFT code's by a mean 0.004 eV (0.6% of their mean size), and by at most 0.03."], "outcome": "The top is a saddle that was converged on DFT's forces, with a negative curvature along its mode. DFT relaxations from its two sides gave the structures before and after it. Those could stop at 0.05 eV/Å, so either may be a shelf and no true minimum.", "top_above_the_reactants_eV": {"rev-vdW-DF2": 0.09, "r²SCAN+rVV10": 0.22, "optB88-vdW": 0.13, "RPBE": 0.05, "range": "0.17 eV, 139% of their mean size (0.13 eV without RPBE)"}, "reaction_energy_eV": {"rev-vdW-DF2": -0.58, "r²SCAN+rVV10": -0.47, "optB88-vdW": -0.57, "RPBE": -0.49, "range": "0.11 eV, 21% of their mean size (0.11 eV without RPBE)", "signs": "agree"}, "rates": {"about": "By transition-state theory, at kT/h over the highest in free energy of the top and the two sides, with no tunnelling, diffusion or count of equivalent paths. Where two fragments meet, a constant is per site, and is to be multiplied by both coverages. The adsorbate's atoms vibrate harmonically on a rigid slab, with imaginary modes and those under 50 cm⁻¹ raised to that, which understates the entropy of what is loosely bound.", "°C": [200, 300, 400], "forward": {"rev-vdW-DF2_zero_point_change_to_the_top_eV": -0.09, "rev-vdW-DF2_prefactor_over_the_top_at_300_°C_per_s": "1.1e+13", "log10_rate_constant_per_s": {"rev-vdW-DF2": [12.9, 13.0, 13.0], "r²SCAN+rVV10": [11.5, 11.8, 12.1], "optB88-vdW": [12.5, 12.7, 12.8], "RPBE": [13.0, 13.1, 13.1], "range": [1.5, 1.3, 1.0], "range_without_RPBE": [1.4, 1.2, 0.9]}}, "backward": {"rev-vdW-DF2_zero_point_change_to_the_top_eV": -0.01, "rev-vdW-DF2_prefactor_over_the_top_at_300_°C_per_s": "2.0e+13", "log10_rate_constant_per_s": {"rev-vdW-DF2": [6.1, 7.4, 8.3], "r²SCAN+rVV10": [5.9, 7.2, 8.2], "optB88-vdW": [5.8, 7.2, 8.1], "RPBE": [7.2, 8.4, 9.2], "range": [1.4, 1.2, 1.1], "range_without_RPBE": [0.3, 0.2, 0.2]}}}, "in_rev-vdW-DF2": {"apart": {"CH3CH2CH2CH*": "C to 3 Co; H to 1 Co", "CH3CH2CH2C*": "C to 3 Co", "H*": "H to 3 Co"}, "along_the_path": {"before": {"eV_against_the_top_on_the_structures_mesh": -0.07, "parting_C1–H2_Å": 1.21, "bonded": "C to 3 Co; H to 1 Co"}, "top": {"eV_against_the_top_on_the_structures_mesh": 0.0, "parting_C1–H2_Å": 1.5, "bonded": "C to 3 Co; H to 1 Co"}, "after": {"eV_against_the_top_on_the_structures_mesh": -0.69, "parting_C1–H2_Å": 2.86, "bonded": "C to 3 Co; H to 3 Co"}}, "at_the_top": {"bonds_to_the_slab_Å": {"C1–Co(s)": [1.87, 1.92, 1.93], "H2–Co(s)": [1.51]}, "own_bonds_Å": {"C1–C3": 1.51, "C3–C6": 1.54, "C6–C9": 1.53}, "bader_charge_e": -0.42, "bader_charges_e": {"C1": -0.49, "C3": 0.05, "C6": 0.05, "C9": 0.03}, "work_function_eV": {"clean": 5.21, "with_it": 4.57}, "d_band_centre_of_the_bonded_atoms_when_clean_eV": -1.39, "moment_of_the_cell_μB": {"clean": 106.89, "with_it": 104.69}, "largest_move_of_a_slab_atom_Å": 0.06, "wavenumbers_cm-1": "615i 49 62 83 175 190 245 275 317 410 432 612 727 849 865 1020 1050 1061 1066 1201 1236 1271 1309 1365 1399 1434 1448 1455 1952 2887 2915 2935 2939 2954 2999 3010", "structure_Å": "C1 0.00 0.00 1.29; H2 1.24 -0.80 1.56; C3 -0.31 0.22 2.75; H4 -0.46 -0.77 3.23; H5 -1.26 0.76 2.84; C6 0.79 0.99 3.50; H7 1.75 0.45 3.40; H8 0.94 1.97 3.01; C9 0.45 1.19 4.97; H10 0.29 0.22 5.48; H11 1.26 1.71 5.50; H12 -0.47 1.78 5.09; Co(s) 1.22 -0.69 0.05; Co(s) -0.03 1.48 0.05; Co(s) -1.29 -0.70 0.05"}}, "run_times": ["a search for a fragment's poses with the learned potential PET-MAD (76 atoms): 525 s on 16 vCPUs (AMD EPYC).", "a search for a step's saddles with the learned potential PET-MAD (76 atoms): 494 s on 16 vCPUs (Intel Xeon).", "rev-vdW-DF2 search for a saddle and its ends in our DFT code, with the learned potential PET-MAD choosing the steps, 2 runs (76 atoms): 455 to 1,252 s each on 16 vCPUs (AMD EPYC).", "rev-vdW-DF2 relaxation of a slab in our DFT code (64 atoms): 82 s on 16 vCPUs (Intel Xeon).", "rev-vdW-DF2 single point on a slab in our DFT code, with a search for lower electronic states, 3 runs (64 to 76 atoms): 138 to 294 s each on 16 vCPUs (AMD EPYC, Intel Xeon).", "r²SCAN+rVV10 single point on a slab in our DFT code, with a search for lower electronic states, 2 runs (64 to 76 atoms): 241 to 471 s each on 16 vCPUs (AMD EPYC).", "optB88-vdW single point on a slab in our DFT code, with a search for lower electronic states, 2 runs (64 to 76 atoms): 277 to 373 s each on 16 vCPUs (Intel Xeon).", "RPBE single point on a slab in our DFT code, with a search for lower electronic states, 2 runs (64 to 76 atoms): 124 to 170 s each on 16 vCPUs (AMD EPYC, Intel Xeon).", "searches for saddles and their ends with a learned potential, and not DFT (76 atoms): 26 s on one shared H100.", "rev-vdW-DF2 force constants of an adsorbate by finite differences in our DFT code, 2 runs (76 atoms): 2,031 to 2,158 s each on 16 vCPUs (Intel Xeon)."]}